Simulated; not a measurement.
{"title": "Cl* + H* → HCl(g), at the two atoms of one dimer (Ge–Cl and Ge–H) on Si(001)-2×1, with its top two layers of Ge", "sort": "recombinative desorption", "process": "epitaxy on Si from the vapour, or its doping, pretreatment or contamination", "equation": "Cl* + H* → HCl(g)", "surface": "Si(001)-2×1, with its top two layers of Ge: rows of dimers, eight to a cell. It is clean but for the reacting site. The site is the two atoms of one dimer (Ge and Ge), of which the first bears Cl and the second H. In the equation, * marks a group on the surface.", "series": [{"series": "recombinative desorption, as the top layers change (reaction: Cl* + H* → HCl(g); crystal: Si; face: (001)-2×1; cover of the other sites: none; site: the two atoms of one dimer)", "what_changes": "the top layers", "here": "with its top two layers of Ge, at the two atoms of one dimer (Ge–Cl and Ge–H)"}, {"series": "recombinative desorption, as the reaction changes (crystal: Si; face: (001)-2×1; cover of the other sites: none; site: the two atoms of one dimer; top layers: with its top two layers of Ge)", "what_changes": "the reaction", "here": "Cl* + H* → HCl(g), at the two atoms of one dimer (Ge–Cl and Ge–H)"}, {"series": "recombinative desorption, as the cover of the other sites changes (reaction: Cl* + H* → HCl(g); crystal: Si; face: (001)-2×1; top layers: with its top two layers of Ge; at the two atoms of one dimer (Ge–Cl and Ge–H))", "what_changes": "the cover of the other sites", "here": "none"}, {"series": "recombinative desorption, as the site changes (reaction: Cl* + H* → HCl(g); crystal: Si; face: (001)-2×1; cover of the other sites: none; top layers: with its top two layers of Ge)", "what_changes": "the site", "here": "at the two atoms of one dimer (Ge–Cl and Ge–H)"}], "method": {"slab": "The slab has 7 atomic layers, and was built at the bulk's r²SCAN+rVV10 lattice constants. Its lowest two layers are held, as is the underside's ending of H. The top's reconstruction and cover were chosen, and weren't tested against others. For this record DFT relaxed all but the 64 held atoms of the slab's 146 (Ge₃₂Si₈₀H₃₃Cl), in a periodic cell of 15.37 by 15.37 Å at 90° (2.36 nm²) that is 25 Å high.", "dft": "Plane-wave PAW DFT in our DFT code, with a cutoff of 510 eV (around which the plane waves fade out), the single k-point (0.25, 0.25), Gaussian smearing of 0.02 eV and a dipole correction. Each gas is one molecule in a box, at the same cutoff. Structures were converged on r²SCAN+rVV10's own forces, to 0.03 eV/Å unless a doubt says otherwise, by our optimiser, in which a learned potential only chooses the next point. Each energy is then a single point with a search for lower electronic states, magnetic ones included. The values in HSE06-D3(BJ), rev-vdW-DF2 and RPBE are such single points on r²SCAN+rVV10's structures, and not those methods' own minima or saddles. RPBE has no dispersion term, so can put a state that dispersion binds, as it does a large adsorbed molecule, far too high.", "search": "Paths were searched with the potential PET-MAD (PET-MAD-S 1.6, learned from r²SCAN without spin), with D3(BJ) added. From 3 choices of reacting atoms it relaxed 189 poses with the bonds half made, tried to climb from 3 of them to saddles, and drove the bonds from 20 other starts, and found 22 paths, repeats included. A first search's saddle tilted like both neighbouring dimers, and lay higher, so this path is from a second, with the bare dimers tilted the other way. One of the lowest paths was then tried in DFT. Each saddle has a negative curvature in DFT, and was followed down on both sides. A lower path, or another reaction altogether, may exist.", "zero_point_terms": "They are harmonic, from the vibrations of 8 atoms at and around the reacting bonds, with all the others held. Each is for r²SCAN+rVV10's own states, and needn't suit a method whose value is between others.", "warnings": "The optimiser's points go through the program's interface for dynamics, which can warn of a trajectory's energy whenever the search jumps to an unrelated structure. A real change of electronic state at a given structure shows against its single point, and is then listed as a doubt."}, "known_errors": ["This sort of step missed our check against measurements. Against 6 measured barriers to the desorption of H₂ from Si, Ge and diamond, and of HCl and HBr from Ge, with zero-point terms added and the lowest of our mechanisms for each, r²SCAN+rVV10 was off by 0.33 eV on average (15% of their mean size), and too high in 4. On the same structures the error was 0.34 eV (15%) in HSE06-D3(BJ), 0.43 eV (19%) in rev-vdW-DF2, 0.49 eV (21%) in RPBE. Of 8 differences over 0.3 eV between those cases, r²SCAN+rVV10 had the right sign in 8, and was off by 0.63 eV (39%) on average. Most of the references rest on desorption peaks with an assumed prefactor, and are uncertain by about 15%. The largest misses, on diamond, are each for one mechanism. ", "In 94 random steps of this kind, a second search with two to four times the tries found a path more than 0.1 eV lower, or one with no barrier, in 6, where barriers averaged 1.0 eV. Six slower ones hadn't ended, and neither search can find a mechanism that wasn't among its routes.", "On our structures, mostly of non-metals, VASP's single points repeated 133 of r²SCAN+rVV10's barriers to 0.008 eV on average (1% of their mean size), and 159 reaction energies to 0.012 eV (1%). A finer k-mesh moved such values by under 0.01 eV on average (under 1%), and by 0.17 eV at most.", "Energies are electronic ones, extrapolated to no smearing, with no zero-point, thermal or entropy terms and no spin–orbit coupling. They hold for this slab and coverage, and the slab's size wasn't varied for this case."], "reacting_bonds": {"site_and_mechanism": "the two groups join and leave", "bonds_to_form": ["Cl146–H145"], "bonds_to_break": ["Ge12–H145"], "bonds_free_to_break_or_stay": ["Ge11–Cl146"]}, "outcome": "One saddle was found on the path. The path's largest rise is from the surface before the step to the products apart.", "values": [{"quantity": "barrier", "definition": "The energy of the saddle less that of the surface before the step.", "eV": {"r²SCAN+rVV10": 1.65, "HSE06-D3(BJ)": 1.67, "rev-vdW-DF2": 1.42, "RPBE": 1.44}, "agreement": "The slab's 3 methods with dispersion span 0.25 eV, or 15% of r²SCAN+rVV10's value.", "zero_point_term_to_add_eV": {"r²SCAN+rVV10": -0.09}}, {"quantity": "reverse barrier", "definition": "The energy of the saddle less that of the path's end.", "eV": {"r²SCAN+rVV10": 0.06, "HSE06-D3(BJ)": 0.14, "rev-vdW-DF2": 0.11, "RPBE": 0.17}, "agreement": "The slab's 3 methods with dispersion span 0.08 eV.", "zero_point_term_to_add_eV": {"r²SCAN+rVV10": -0.06}}, {"quantity": "largest rise", "definition": "Each method's own largest rise from one state to a later one, between the reactants and the products, among the states that it calculated. In r²SCAN+rVV10 it's from the surface before the step to the products apart.", "eV": {"r²SCAN+rVV10": 1.92, "HSE06-D3(BJ)": 1.87, "rev-vdW-DF2": 1.57, "RPBE": 1.44}, "agreement": "The slab's 3 methods with dispersion span 0.35 eV, or 18% of r²SCAN+rVV10's value.", "zero_point_term_to_add_eV": {"r²SCAN+rVV10": -0.06}}, {"quantity": "reaction energy", "definition": "The energy of the products apart less that of the surface before the step. It's negative where the step releases energy. The surface after is the lowest of 3 relaxed forms.", "eV": {"r²SCAN+rVV10": 1.92, "HSE06-D3(BJ)": 1.87, "rev-vdW-DF2": 1.57, "RPBE": 1.24}, "agreement": "The slab's 3 methods with dispersion agree on the sign, and span 0.35 eV, or 18% of r²SCAN+rVV10's value. RPBE, without dispersion, has the same sign as r²SCAN+rVV10.", "zero_point_term_to_add_eV": {"r²SCAN+rVV10": -0.06}}, {"quantity": "reaction energy before anything leaves", "definition": "The energy of the path's end less that of the surface before the step.", "eV": {"r²SCAN+rVV10": 1.59, "HSE06-D3(BJ)": 1.53, "rev-vdW-DF2": 1.31, "RPBE": 1.28}, "agreement": "The slab's 3 methods with dispersion agree on the sign, and span 0.28 eV, or 18% of r²SCAN+rVV10's value. RPBE, without dispersion, has the same sign as r²SCAN+rVV10.", "zero_point_term_to_add_eV": {"r²SCAN+rVV10": -0.02}}, {"quantity": "desorption energy of what leaves", "definition": "The energy of the products apart less that of the path's end. It includes the surface's relaxation afterwards, and no barrier to it was searched for.", "eV": {"r²SCAN+rVV10": 0.32, "HSE06-D3(BJ)": 0.34, "rev-vdW-DF2": 0.26, "RPBE": -0.04}, "agreement": "The slab's 3 methods with dispersion agree on the sign, and span 0.08 eV, or 25% of r²SCAN+rVV10's value. RPBE, without dispersion, has the opposite sign to r²SCAN+rVV10.", "zero_point_term_to_add_eV": {"r²SCAN+rVV10": -0.04}}], "rate_constants": {"about": "log₁₀ of rates in s⁻¹ over one saddle at one site, by harmonic transition-state theory. Each takes its method's energies, and r²SCAN+rVV10's quantum vibrations of the atoms that the zero-point terms cover, with those under 50 cm⁻¹ raised to that. The spread is that of the methods with dispersion. It isn't the whole error, since tunnelling, other paths, anharmonic motion and the other atoms' entropy are left out. None is given where a barrier is too low for the theory, or from a molecule that the method binds by under 3kT. They haven't been checked against measurements, and aren't rates of growth or etching.", "tables": [{"of": "From the surface before the step over the saddle. The products lie above this saddle, so the whole step can be far slower.", "rates": [{"celsius": 400, "log10_per_second": {"r²SCAN+rVV10": 1.2, "HSE06-D3(BJ)": 1.1, "rev-vdW-DF2": 3.0, "RPBE": 2.8}, "spread_in_decades": 1.9}, {"celsius": 600, "log10_per_second": {"r²SCAN+rVV10": 4.0, "HSE06-D3(BJ)": 3.9, "rev-vdW-DF2": 5.3, "RPBE": 5.2}, "spread_in_decades": 1.4}, {"celsius": 800, "log10_per_second": {"r²SCAN+rVV10": 5.7, "HSE06-D3(BJ)": 5.7, "rev-vdW-DF2": 6.8, "RPBE": 6.7}, "spread_in_decades": 1.1}, {"celsius": 1000, "log10_per_second": {"r²SCAN+rVV10": 6.9, "HSE06-D3(BJ)": 6.9, "rev-vdW-DF2": 7.8, "RPBE": 7.8}, "spread_in_decades": 0.9}]}, {"of": "Backwards from the path's end over the saddle. The molecule can desorb instead, so this doesn't rank gases by how readily they react.", "rates": [{"celsius": 400, "log10_per_second": {"r²SCAN+rVV10": null, "HSE06-D3(BJ)": 11.0, "rev-vdW-DF2": 11.2, "RPBE": null}}, {"celsius": 600, "log10_per_second": {"r²SCAN+rVV10": null, "HSE06-D3(BJ)": 11.1, "rev-vdW-DF2": null, "RPBE": null}}, {"celsius": 800, "log10_per_second": {"r²SCAN+rVV10": null, "HSE06-D3(BJ)": 11.2, "rev-vdW-DF2": null, "RPBE": null}}]}]}, "states": {"about": "All of these are r²SCAN+rVV10's, unless a key names another method. An atom's number is its place in the cell, and a bonded neighbour is any atom within about 1.3 times the sum of the covalent radii, which at a saddle can be a mere contact. Energies count from the surface before the step, with any arriving gas far away. An imaginary wavenumber is from DFT's curvature along a direction that the optimiser's model gave, so its size is a lower limit. Stiff vibrations are the harmonic ones above 1300 cm⁻¹, of the atoms around the reacting bonds alone. Bader's charges are left out where their basins were doubtful, and on a slab with covalent bonds between like atoms, where their signs can mislead. Löwdin's are on another scale, and are too positive by the electrons that their orbitals miss, as their mean shows. A slab's gap and edges are those of the whole thin slab at its k-points, surface states and underside included, so they aren't the material's own. Those points omit Γ, so they can overstate even the slab's gap, and serve only to compare states. Where a molecule has no bound empty level, its LUMO is a state of its box. The dipole is the whole cell's, and is positive where its positive end is on top.", "in_order": [{"state": "the surface before the step", "is": "a minimum", "energy_eV": 0.0, "lengths_Å": {"Cl146–H145": 3.9, "Ge12–H145": 1.53, "Ge11–Cl146": 2.19}, "stiff_vibrations_per_cm": [2078], "bonded_neighbours_Å": {"Ge11": "Cl146 2.19, Ge27 2.42, Ge23 2.42, Ge12 2.48", "Ge12": "H145 1.53, Ge28 2.42, Ge24 2.42, Ge11 2.48", "H145": "Ge12 1.53", "Cl146": "Ge11 2.19"}, "loewdin_charges_e": {"Ge11": 0.31, "Ge12": 0.11, "H145": 0.0, "Cl146": -0.27, "mean of all atoms": 0.04}, "gap_eV": {"r²SCAN+rVV10": 0.79, "HSE06-D3(BJ)": 1.18}, "band_edges_from_the_vacuum_eV": {"r²SCAN+rVV10": {"highest_filled": -5.18, "lowest_empty": -4.39}, "HSE06-D3(BJ)": {"highest_filled": -5.31, "lowest_empty": -4.13}}, "dipole_e_Å": -0.17}, {"state": "the path's start", "is": "a minimum", "energy_eV": 0.0, "lengths_Å": {"Cl146–H145": 3.9, "Ge12–H145": 1.53, "Ge11–Cl146": 2.19}}, {"state": "the saddle", "is": "a saddle", "energy_eV": 1.65, "lengths_Å": {"Cl146–H145": 1.47, "Ge12–H145": 1.98, "Ge11–Cl146": 2.57}, "angles_deg": {"Ge12–H145–Cl146": 142, "Ge11–Cl146–H145": 71}, "imaginary_wavenumber_per_cm": 266, "bonded_neighbours_Å": {"Ge11": "Ge27 2.41, Ge23 2.41, Ge12 2.51, Cl146 2.57", "Ge12": "Ge24 2.45, Ge28 2.45, Ge11 2.51", "H145": "Cl146 1.47", "Cl146": "H145 1.47, Ge11 2.57"}, "loewdin_charges_e": {"Ge11": 0.24, "Ge12": -0.12, "H145": 0.18, "Cl146": -0.13, "mean of all atoms": 0.04}, "gap_eV": {"r²SCAN+rVV10": 0.8, "HSE06-D3(BJ)": 1.18}, "dipole_e_Å": -0.03}, {"state": "the path's end", "is": "a minimum", "energy_eV": 1.59, "lengths_Å": {"Cl146–H145": 1.29, "Ge12–H145": 2.93, "Ge11–Cl146": 2.86}, "stiff_vibrations_per_cm": [2784], "bonded_neighbours_Å": {"Ge11": "Ge27 2.41, Ge23 2.41, Ge12 2.53", "Ge12": "Ge24 2.49, Ge28 2.49, Ge11 2.53", "H145": "Cl146 1.29", "Cl146": "H145 1.29"}, "loewdin_charges_e": {"Ge11": 0.21, "Ge12": -0.15, "H145": 0.27, "Cl146": -0.07, "mean of all atoms": 0.04}, "gap_eV": {"r²SCAN+rVV10": 0.78, "HSE06-D3(BJ)": 1.16}, "dipole_e_Å": 0.15}, {"state": "the surface after the step", "is": "a minimum", "bonded_neighbours_Å": {"Ge11": "Ge27 2.40, Ge23 2.40, Ge12 2.52", "Ge12": "Ge24 2.50, Ge28 2.50, Ge11 2.52"}, "loewdin_charges_e": {"Ge11": 0.23, "Ge12": -0.08, "mean of all atoms": 0.04}, "gap_eV": {"r²SCAN+rVV10": 0.76, "HSE06-D3(BJ)": 1.14}, "band_edges_from_the_vacuum_eV": {"r²SCAN+rVV10": {"highest_filled": -5.04, "lowest_empty": -4.28}, "HSE06-D3(BJ)": {"highest_filled": -5.16, "lowest_empty": -4.02}}, "dipole_e_Å": 0.0}, {"state": "the leaving gas", "is": "a molecule of HCl", "lengths_Å": {"Cl146–H145": 1.28}, "stiff_vibrations_per_cm": [2972], "bonded_neighbours_Å": {"H145": "Cl146 1.28", "Cl146": "H145 1.28"}, "loewdin_charges_e": {"H145": 0.28, "Cl146": -0.19, "mean of all atoms": 0.05}, "homo_lumo_gap_eV": {"r²SCAN+rVV10": 7.77, "HSE06-D3(BJ)": 8.29}}]}, "structures": {"about": "Positions in Å of the reacting groups and the atoms that hold them, with the vacuum along +z. The slab is periodic in its plane, so two bonded atoms may be printed a cell apart. The minima and saddles are r²SCAN+rVV10's.", "the path's start": "Ge11 8.30 7.69 15.00; Ge12 10.78 7.69 15.12; Ge23 7.76 5.64 13.83; Ge24 11.47 5.79 13.79; Ge27 7.76 9.74 13.83; Ge28 11.47 9.59 13.79; H145 11.37 7.69 16.54; Cl146 7.51 7.69 17.04", "the saddle": "Ge11 8.50 7.69 14.75; Ge12 10.94 7.69 15.36; Ge23 7.73 5.60 13.83; Ge24 11.49 5.85 13.82; Ge27 7.73 9.77 13.83; Ge28 11.49 9.53 13.83; H145 9.75 7.69 16.94; Cl146 8.33 7.69 17.31", "the path's end": "Ge11 8.59 7.69 14.72; Ge12 11.00 7.69 15.51; Ge23 7.74 5.62 13.83; Ge24 11.47 5.90 13.84; Ge27 7.74 9.75 13.83; Ge28 11.47 9.48 13.84; H145 8.96 7.69 17.61; Cl146 7.68 7.69 17.42"}, "run_times": ["relaxations with the learned potential PET-MAD and D3(BJ) (146 atoms): 50 s on 8 vCPUs (AMD EPYC).", "r²SCAN+rVV10 relaxation in our DFT code, with the learned potential PET-MAD choosing the steps, 8 runs (144 to 146 atoms): 72 to 172 s each on 16 vCPUs (AMD EPYC, Intel Xeon).", "r²SCAN+rVV10 single point in our DFT code, with a search for lower electronic states, 16 runs (144 to 146 atoms): 124 to 1,174 s each on 16 vCPUs (AMD EPYC, Intel Xeon).", "search for the step's paths with the learned potential PET-MAD and D3(BJ), 2 runs (146 atoms): 2,238 to 3,712 s each on 16 vCPUs (AMD EPYC).", "r²SCAN+rVV10 search for saddles and their ends in our DFT code, with the learned potential PET-MAD choosing the steps, 2 runs (146 atoms): 515 to 586 s each on 16 vCPUs (AMD EPYC).", "r²SCAN+rVV10 relaxation of a molecule in our DFT code, with the learned potential PET-MAD choosing the steps, 2 runs (2 atoms): 24 to 39 s each on 8 vCPUs (AMD EPYC, Intel Xeon).", "r²SCAN+rVV10 single point of a molecule in our DFT code, with a search for lower electronic states, 2 runs (2 atoms): 22 to 24 s each on 8 vCPUs (AMD EPYC, Intel Xeon).", "rev-vdW-DF2 single point of a molecule in our DFT code, with a search for lower electronic states, 2 runs (2 atoms): 10 to 21 s each on 8 vCPUs (AMD EPYC, Intel Xeon).", "RPBE single point of a molecule in our DFT code, with a search for lower electronic states, 2 runs (2 atoms): 6 to 12 s each on 8 vCPUs (AMD EPYC, Intel Xeon).", "HSE06-D3(BJ) single point of a molecule in our DFT code, with a search for lower electronic states, 2 runs (2 atoms): 10 to 24 s each on 8 vCPUs (AMD EPYC, Intel Xeon).", "rev-vdW-DF2 single point in our DFT code, with a search for lower electronic states, 2 runs (146 atoms): 182 to 546 s each on 16 vCPUs (Intel Xeon).", "RPBE single point in our DFT code, with a search for lower electronic states, 2 runs (146 atoms): 53 to 94 s each on 16 vCPUs (AMD EPYC).", "HSE06-D3(BJ) single point in our DFT code, with a search for lower electronic states (146 atoms): 27 s on one H200.", "rev-vdW-DF2 single points on 3 structures in our DFT code, with a search for lower electronic states, 2 runs (146 atoms): 277 to 399 s each on 16 vCPUs (AMD EPYC).", "RPBE single points on 3 structures in our DFT code, with a search for lower electronic states, 2 runs (146 atoms): 247 to 562 s each on 16 vCPUs (Intel Xeon).", "HSE06-D3(BJ) single points on 3 structures in our DFT code, with a search for lower electronic states (146 atoms): 94 s on one H200.", "r²SCAN+rVV10 force constants by finite differences in our DFT code, 8 runs (144 to 146 atoms): 899 to 3,580 s each on 16 vCPUs (AMD EPYC, Intel Xeon).", "r²SCAN+rVV10 force constants by finite differences in our DFT code, 2 runs (2 atoms): 20 to 55 s each on 8 vCPUs (AMD EPYC, Intel Xeon).", "HSE06-D3(BJ) single point in our DFT code, with a search for lower electronic states (146 atoms): 902 s on 16 vCPUs (AMD EPYC).", "HSE06-D3(BJ) single points on 3 structures in our DFT code, with a search for lower electronic states (146 atoms): 2,761 s on 16 vCPUs (AMD EPYC)."]}